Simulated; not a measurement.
{"formula": "Ca2NbN3", "space_group": "C2/c", "property": "point defect", "of": {"defect": "N vacancy", "site": ["N", "8f", 0.1416, 0.4385, 0.0617]}, "method": {"name": "HSE06 supercell at one k-point, with the atoms held where r²SCAN left them after a search in PBEsol, and corrected for its size", "program": "VASP 6.6.1, with our DFT code for the band gap and the permittivities, and pydefect 0.10.1 for the correction", "known_error": "Seven anion vacancies' levels were 0.5 eV from measured ones on average."}, "notes": ["The remaining notes are on the crystal's structure and ground state.", "The gap in r²SCAN is typically 20 to 30% too narrow, by our tests."], "caution": "Some of these results are doubtful; see the notes after them.", "values": {"host_band_gap_eV": 2.05, "stable_charges": [3, 2, 1, 0], "further_charges_may_be_stable": true, "transition_levels": [{"charges": "+3/+2", "above_valence_band_eV": 0.51, "below_conduction_band_eV": 1.54}, {"charges": "+2/+1", "above_valence_band_eV": 1.18, "below_conduction_band_eV": 0.87}, {"charges": "+1/0", "above_valence_band_eV": null, "below_conduction_band_eV": null}]}, "structure": {"cell": {"a": 10.343, "b": 6.724, "c": 5.949, "beta": 116.94}, "sites": [["Ca", "8f", 0.1672, 0.0837, 0.0798], ["Nb", "4e", 0, 0.4195, 0.25], ["N", "4e", 0, 0.1332, 0.25], ["N", "8f", 0.1416, 0.4385, 0.0617]], "relaxed_in": "r²SCAN", "starting_structure": "a guess, made by putting other elements into another crystal's structure, and relaxing or resizing it with learned potentials"}, "ground_state": {"method": "r²SCAN", "program": "our DFT code", "energy_above_hull_meV_per_atom": 17, "magnetic_order": "none"}, "notes_on_the_results": {"notes": ["Charges from +3 to +1 were calculated, in a supercell of 72 atoms whose images lie 10.3 Å apart. There, at one mean-value k-point, away from Γ, VASP relaxed seven defect structures with PBEsol, and then, with r²SCAN, the best at each charge that the defect held. A relaxation stops, often at its first step in the second functional, once it is predicted to gain under 4 meV more in the first or 8 meV in the second, and that gain is counted. One that runs out of steps may have up to 50 meV left. The size correction (after Kumagai and Oba) uses a static permittivity taken as 12 to over 200 by axis. In our DFT code's perturbation theory with r²SCAN a polar vibration is too near zero in frequency to fix the permittivity, and that vibration is taken as real and very soft. Of two sites it is on the one that is lowest at a charge of +3, by 0.72 eV in PBEsol. Its other charges were started only there, and on another site its levels may differ.", "VASP then ran HSE06 on three of the defect's structures and on the perfect cell, with the atoms held. Those are the states that were stable in r²SCAN or might become so, and the hybrid hasn't tested any other charge. The valence-band top is the perfect cell's highest level, moved by r²SCAN's step from its k-point to the true top, and the gap of 2.0 eV is HSE06's by our DFT code.", "As the Fermi level rises through the gap, the defect's charge goes from +3 to +2, then +1, then 0. (+3/+2) lies 0.51 eV above the valence-band top and 1.54 eV below the conduction-band bottom. (+2/+1) lies 1.18 eV above the valence-band top and 0.87 eV below the conduction-band bottom. (+1/0) isn't settled: at a charge of 0, its electron might trap itself in so polar a crystal, and no distortion that would trap it was calculated. It isn't known whether the defect can turn negative.", "Counting from the valence-band top, the study from r²SCAN's energies, in the same gap, has (+3/+2) at 0.39 eV; (+2/+1) at 1.12 eV; (+1/0) not settled.", "At a charge of +3, its 2 nearest Nb (at first 2.01 to 2.21 Å away) move about 0.25 Å outwards, and its 2 nearest Ca (at first 2.36 to 2.40 Å away) move about 0.15 Å outwards. At a charge of +2, with one unpaired electron and 50% of the atoms' spin on one Nb, its 2 nearest Nb (at first 2.01 to 2.21 Å away) move about 0.2 Å outwards, and its 2 nearest Ca (at first 2.36 to 2.40 Å away) move about 0.05 Å outwards. At a charge of +1, its 2 nearest Nb (at first 2.01 to 2.21 Å away) move about 0.1 Å outwards, and its 2 nearest Ca (at first 2.36 to 2.40 Å away) move by under 0.05 Å on average.", "At a charge of +2, HSE06 leaves a force of 0.7 eV/Å, net of any in the perfect cell, on an atom, so that state might gain up to some tenths of an eV by relaxing.", "The remaining notes are on the crystal's structure and ground state.", "The crystal lies 17 meV per atom above another structure of this formula, one from our own calculations in space group Cc."]}, "run_times": {"this_property": ["Our DFT code, r²SCAN single point (12 atoms, 48 k-points): 7 s on 4 vCPUs (Intel Xeon).", "Our DFT code, HSE06 single point with band energies (12 atoms, 80 k-points, bands at 1 k-point): 48 s on 16 vCPUs (Intel Xeon).", "Our DFT code, r²SCAN single point with band energies (12 atoms, 105 k-points, bands at 4 k-points): 13 s on 4 vCPUs (Intel Xeon).", "Our DFT code, r²SCAN DFPT Γ-point phonons, permittivity and Born charges with their ground state (12 atoms, 80 k-points, further k-points of its own for the field's response): 27 s on 16 vCPUs (AMD EPYC).", "Our DFT code, r²SCAN DFPT Γ-point phonons with their ground state (12 atoms, 7×7×7 k-mesh): 53 s on 16 vCPUs (AMD EPYC).", "pydefect, finite-size charge corrections, 13 runs: 3 to 4 s each on 4 vCPUs (AMD EPYC), summing to 45 s.", "Its runs, timed or not, include those on the perfect crystal, and the semilocal search for the defect's structures."]}}